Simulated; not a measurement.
{"series": "A molecule breaks one of a surface atom's bonds (the etchant: HF; the proton's relay: HF; the surface: Ge(111), with one H on each top Ge atom; the site: 1; the atom's end groups at first: F; the kind of bond: one to the solid; the earlier steps' gas: HF)", "what_changes": "the number of earlier steps on that atom", "about": "These values are gathered from the members' own records, and the series may have further members that aren't given here. A pair of members is compared in the methods that have both. The methods disagree on it if two put it in opposite orders, each by more than any stated margin, and it's otherwise too close to tell if one is within that margin. Signs are counted likewise. A percentage is null where the mean size is within the margin. Agreement between methods doesn't show that they're right.", "quantities": [{"quantity": "the barrier from the lowest earlier minimum on the surface to the saddle, in eV"}, {"quantity": "the largest rise on the whole way from the reactants to the products, any desorption included, in eV"}, {"quantity": "the saddle's energy from the gas, in eV"}, {"quantity": "the adsorption energy, in eV", "methods_and_checks": ["Plane-wave PAW DFT on slabs in VASP 6.6.1, with no zero-point terms. A learned potential proposed the structures, r²SCAN+rVV10 converged them, and any other method is a single point on those. Where 17 saddles from the same search were set against experiments, mostly for small molecules on silicon and metals, r²SCAN+rVV10's energy from the gas was off by 0.38 eV on average (70% of their mean size), and too low in 16. Against seven measured activation energies of eliminations from silanes, halodisilanes and germanes in the gas, r²SCAN+rVV10 with zero-point terms was off by 0.18 eV on average (8%), and missed our mark on the changes between like reactions (0.28 eV off, or about 100% of their mean size). On those molecules ωB97M-V (7%) and CCSD(T) (5%) met our marks. The highest step of one atom's removal didn't predict the measured activation energies of eight whole etches of Si and SiO₂, and missed our mark. Three of those, all by halogens or their atoms, had a stage for which no path to a stable product was found, and the other five were off by 0.8 eV on average (about 80%). These checks, and any counts of repeated searches, are from calculations in our DFT code, another code. The quickest 26 of 28 steps that were searched afresh in both codes had the same sort of outcome, though in one a search found only a part of the path. Their r²SCAN+rVV10 barriers and other energies differed by a mean 0.018 eV (under 2%), and by at most 0.05 eV but for two reaction energies (0.13 and 0.28 eV), whose searches probably found different products. The other 2 weren't compared. RPBE has no dispersion term, so can put a state that dispersion binds, as it does a large adsorbed molecule, far too high. The methods' agreement is therefore also counted without it. A value “on a cluster” is a hybrid's on the slab, corrected to the named method on a cluster that is cut from it, and so isn't independent of that hybrid's."], "agreement": {"margin": 0.03, "all methods but RPBE and ωB97M-V on a cluster": {"on_each_pair's_order": {"agree": 1, "disagree": 0, "too_close_to_tell": 2}}, "all methods": {"on_each_pair's_order": {"agree": 1, "disagree": 0, "too_close_to_tell": 2}}, "HSE06-D3(BJ) against r²SCAN+rVV10": {"on_each_pair's_order": {"agree": 1, "disagree": 0, "too_close_to_tell": 2}, "mean_difference": 0.117, "mean_absolute_difference_as_percent_of_the_mean_size": 12.2}, "rev-vdW-DF2 against r²SCAN+rVV10": {"on_each_pair's_order": {"agree": 2, "disagree": 0, "too_close_to_tell": 1}, "mean_difference": 0.0967, "mean_absolute_difference_as_percent_of_the_mean_size": 10.1}, "RPBE against r²SCAN+rVV10": {"on_each_pair's_order": {"agree": 1, "disagree": 0, "too_close_to_tell": 2}, "mean_difference": 0.587, "mean_absolute_difference_as_percent_of_the_mean_size": 61.3}, "ωB97M-V on a cluster against r²SCAN+rVV10": {"on_each_pair's_order": {"agree": 1, "disagree": 0, "too_close_to_tell": 2}, "mean_difference": 0.12, "mean_absolute_difference_as_percent_of_the_mean_size": 12.5}}}, {"quantity": "the reaction energy, in eV", "methods_and_checks": ["Plane-wave PAW DFT on slabs in VASP 6.6.1, with no zero-point terms. A learned potential proposed the structures, r²SCAN+rVV10 converged them, and any other method is a single point on those. Where 17 saddles from the same search were set against experiments, mostly for small molecules on silicon and metals, r²SCAN+rVV10's energy from the gas was off by 0.38 eV on average (70% of their mean size), and too low in 16. Against seven measured activation energies of eliminations from silanes, halodisilanes and germanes in the gas, r²SCAN+rVV10 with zero-point terms was off by 0.18 eV on average (8%), and missed our mark on the changes between like reactions (0.28 eV off, or about 100% of their mean size). On those molecules ωB97M-V (7%) and CCSD(T) (5%) met our marks. The highest step of one atom's removal didn't predict the measured activation energies of eight whole etches of Si and SiO₂, and missed our mark. Three of those, all by halogens or their atoms, had a stage for which no path to a stable product was found, and the other five were off by 0.8 eV on average (about 80%). These checks, and any counts of repeated searches, are from calculations in our DFT code, another code. The quickest 26 of 28 steps that were searched afresh in both codes had the same sort of outcome, though in one a search found only a part of the path. Their r²SCAN+rVV10 barriers and other energies differed by a mean 0.018 eV (under 2%), and by at most 0.05 eV but for two reaction energies (0.13 and 0.28 eV), whose searches probably found different products. The other 2 weren't compared. RPBE has no dispersion term, so can put a state that dispersion binds, as it does a large adsorbed molecule, far too high. The methods' agreement is therefore also counted without it. A value “on a cluster” is a hybrid's on the slab, corrected to the named method on a cluster that is cut from it, and so isn't independent of that hybrid's."], "agreement": {"margin": 0.03, "all methods but RPBE and ωB97M-V on a cluster": {"on_each_pair's_order": {"agree": 2, "disagree": 0, "too_close_to_tell": 1}}, "all methods": {"on_each_pair's_order": {"agree": 1, "disagree": 1, "too_close_to_tell": 1}}, "HSE06-D3(BJ) against r²SCAN+rVV10": {"on_each_pair's_order": {"agree": 2, "disagree": 0, "too_close_to_tell": 1}, "mean_difference": 0.13, "mean_absolute_difference_as_percent_of_the_mean_size": 70.9}, "rev-vdW-DF2 against r²SCAN+rVV10": {"on_each_pair's_order": {"agree": 2, "disagree": 0, "too_close_to_tell": 1}, "mean_difference": 0.12, "mean_absolute_difference_as_percent_of_the_mean_size": 65.5}, "RPBE against r²SCAN+rVV10": {"on_each_pair's_order": {"agree": 1, "disagree": 1, "too_close_to_tell": 1}, "mean_difference": 0.143, "mean_absolute_difference_as_percent_of_the_mean_size": 234.5}, "ωB97M-V on a cluster against r²SCAN+rVV10": {"on_each_pair's_order": {"agree": 1, "disagree": 0}, "mean_difference": 0.035, "mean_absolute_difference_as_percent_of_the_mean_size": 32.4}}}]}